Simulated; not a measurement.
{"formula": "CdZnSi2As4", "space_group": "I-4", "property": "electronic permittivity and Born charges", "method": {"name": "HSE06 perturbation theory, with the ions held, on the structure from r²SCAN", "program": "dft", "known_error": "In our tests of HSE06 on 19 crystals without moments, the electronic permittivity was typically 2% from the measured one, and at worst 35% too low."}, "notes": ["The indices and the reflectance, at normal incidence, hold well below the gap and above the vibrations, and the polarisability is by Clausius and Mossotti's relation. A single permittivity is a mean over directions, and the single index and the reflectance follow from the mean electronic permittivity. The principal indices are listed lowest first, and the birefringence is their spread.", "Tensors have x along a and y in the plane of a and b, and a Born tensor is that of the atom at its site's listed position, with a row for each direction of the field. An element's sites are numbered in the structure's order.", "The structure's stability wasn't tested in HSE06.", "The remaining notes are on the crystal's structure and ground state.", "The gap in r²SCAN is typically 20 to 30% too narrow, by our tests."], "caution": "Some of these results are doubtful; see the notes after them.", "structure": {"cell": {"a": 5.753, "c": 10.969}, "sites": [["Cd", "2a", 0, 0, 0], ["Zn", "2c", 0, 0.5, 0.25], ["Si", "2b", 0, 0, 0.5], ["Si", "2d", 0, 0.5, 0.75], ["As", "8g", 0.2232, 0.2391, 0.63]], "relaxed_in": "r²SCAN", "starting_structure": "a calculated one from the Open Quantum Materials Database"}, "values": {"electronic_permittivity": 10.5, "refractive_index": 3.24, "principal_refractive_indices": [3.237, 3.237, 3.25], "birefringence": 0.013, "reflectance_below_the_gap": 0.279, "electronic_polarisability_Å3_per_formula_unit": 32.9, "electronic_permittivity_tensor": [[10.5, 0, 0], [0, 10.5, 0], [0, 0, 10.6]], "born_charges_e": [{"site": "Cd", "mean": 1.92, "tensor": [[2.02, 0.07, 0], [-0.07, 2.02, 0], [0, 0, 1.73]]}, {"site": "Zn", "mean": 2.02, "tensor": [[2.23, -0.03, 0], [0.03, 2.23, 0], [0, 0, 1.6]]}, {"site": "Si1", "mean": 1.83, "tensor": [[1.69, -0.23, 0], [0.23, 1.69, 0], [0, 0, 2.1]]}, {"site": "Si2", "mean": 1.94, "tensor": [[1.96, 0.15, 0], [-0.15, 1.96, 0], [0, 0, 1.89]]}, {"site": "As", "mean": -1.93, "tensor": [[-1.94, 0.11, -0.01], [0.09, -2.0, -0.11], [-0.01, 0.02, -1.83]]}]}, "ground_state": {"method": "r²SCAN", "program": "dft", "energy_above_hull_meV_per_atom": 12, "magnetic_order": "none"}, "notes_on_the_results": {"notes": ["Where the gap without exact exchange is narrow or closed, as it is here, HSE06's electronic permittivity can be far off."]}, "run_times": {"this_property": ["HSE06 single point (8 atoms, 4×4×4 k-mesh): 28 s on 16 vCPUs (AMD EPYC).", "HSE06 DFPT permittivity and Born charges with their ground state (8 atoms, 4×4×4 k-mesh, 8×8×8 k-mesh for the field's response in a reduced basis, 2×2×2 k-mesh for the exact exchange in that response): 9.3 min on 32 vCPUs (Intel Xeon).", "Together these used 5.1 vCPU-hours."]}}